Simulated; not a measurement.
{"step": "ZnCl* + H* → Zn* + HCl*", "face": "Mo(110)", "about": "Part of a network of reactions for the thermal atomic layer deposition of Mo on itself. The slab was cut from the crystal at rev-vdW-DF2's lattice (a = 3.149 Å), and is 6.7 Å thick, with its lowest 50% of atoms held. In rev-vdW-DF2's tests of this slab with Cl, CO and an adatom, a finer k-mesh than the energies' moved an energy of adsorption by up to 0.03 eV (1.5%), a wider cell (where the site was the same) by 0.02 eV (0.8%), and more held layers by 0.02 eV (0.9%), where the percentages are of those energies' mean size. ", "method": "Plane-wave PAW DFT in our DFT code. rev-vdW-DF2 made the structures and vibrations, from starts that learned potentials proposed, and r²SCAN+rVV10, optB88-vdW and RPBE are single points on those structures. optB88-vdW is close kin to rev-vdW-DF2, so their agreement shows little, and RPBE has no dispersion, so it binds large fragments too weakly. A star marks what is adsorbed. Each fragment is alone in its cell on a clean face, where a film that grows is crowded and rough. Energies are electronic, with no zero-point energy unless they say so. The slab is Mo64, with its lowest 32 atoms held, in a cell of 1.12 nm² by 25 Å, with a dipole correction. Its k-mesh is 2×2 shifted for structures and 3×3 for energies, which are extrapolated from a Gaussian smearing of 0.2 eV. Each energy had a search for lower electronic states. rev-vdW-DF2's also tested for a magnet, and the other methods have spin only where it found one. Reactants and products are each at their lowest found, and apart, from runs that aren't among those timed here.", "search": "The learned potential PET-MAD began 36 scans and 80 guesses with the bonds half made, and refined the lowest.", "known_errors": ["Against 9 binding energies of H, O and small molecules on Ru, Rh and Ir, derived from measurements, the mean absolute error was 0.33 eV (29% of the mean size) in rev-vdW-DF2, 0.49 (43%) in r²SCAN+rVV10, 0.33 (29%) in optB88-vdW and 0.29 (25%) in RPBE. In rev-vdW-DF2, all of them were too strong. RPBE's error is mostly that of NH₃ and two alkanes, which it binds too weakly or not at all. In rev-vdW-DF2, 7 differences between them of over 0.2 eV (0.61 on average) were 25% off, and 100% had the right sign. So rev-vdW-DF2 missed our pass mark (0.2 eV and 25%, with differences under 50% off and 85% right in sign). Trends between faces are barely tested. No measured case had a halogen, a precursor or a large ligand, or was on Mo or a compound.", "In all 26 whole reactions that were checked against tabulated enthalpies (of metal halides, carbonyls and RuO₄), all four methods put the way from the gaseous precursor to the film too far uphill, by a mean 1.6 to 1.9 eV a molecule (47% to 57% of the mean size). Their spread doesn't show this error, and how it's shared among the steps is unknown.", "A random 162 steps were searched again on PET-MAD alone, about three times as hard and from another seed. In rev-vdW-DF2 its top was over 0.1 eV lower (about 14% of a typical barrier) in 24, and that much higher in 11. Only 10 of the lower ones were converged saddles that lead to the products, and those were at most 0.5 eV lower.", "As a test of the program alone, VASP made r²SCAN+rVV10 single points on the same structures for 1099 steps of smaller fragments without spin. Its barriers differed from our DFT code's by a mean 0.004 eV (0.6% of their mean size), and by at most 0.03."], "outcome": "Its barrier is unknown, which doesn't show that the step is slow. The search with the potential found no path from these reactants to these products.", "reaction_energy_eV": {"rev-vdW-DF2": 1.85, "r²SCAN+rVV10": 2.04, "optB88-vdW": 1.87, "RPBE": 1.75, "range": "0.29 eV, 15% of their mean size (0.19 eV without RPBE)", "signs": "agree"}, "run_times": ["a search for a fragment's poses with the learned potential PET-MAD (66 atoms): 166 s on 16 vCPUs (Intel Xeon).", "a search for a step's saddles with the learned potential PET-MAD (67 atoms): 615 s on 16 vCPUs (Intel Xeon)."]}